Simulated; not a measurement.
{"formula": "Na2MnZr2Te6", "space_group": "C2/m", "property": "orbital make-up of the electronic states", "method": {"name": "r²SCAN+rVV10, with Löwdin's projections of the states", "program": "our DFT code", "known_error": "In our tests on 61 crystals, our DFT code and VASP agreed within 0.05 eV on a centre and 1 point on a share nine times in ten, but another choice of orbitals often changes a share by 10 to 60% of itself, and typically moves a centre by 0.1 eV, or by 0.3 for an early metal's d and 0.7 for a metal's p."}, "notes": ["Our DFT code projects the states on free atoms' orbitals, made orthogonal by Löwdin's method, and our own script averages over energy, so counts and shares are approximate.", "A shell's centre is the mean energy of the middle 80% of its filled states, over all its element's atoms, and its marks are the means around their 10% and 90% points. Its count includes its share of the bonds, so a formally empty shell has one too.", "Energies are from the valence-band top, and states are counted down to −12 eV, or −17 for Zr 4d, Te 5s and Te 5p. A shell may have gaps between its marks, so its centre is a mean and needn't be a level. Weight in a distant band can pull a mark far out, and the centre too.", "The shares of the highest filled and the lowest empty state are means over any states that are degenerate with them. Those within 0.3 eV can differ, since a flatter band nearby can outweigh that state.", "The rest of the states lies in shells that aren't named, such as most elements' outer s, or in no orbital, as between the atoms. Most metals' empty p shells aren't projected on, so their neighbours' counts and shares take in part of that weight.", "These states are calculated without spin–orbit coupling, which would split Te 5p, and could mix or swap the make-up of the band edges.", "The remaining notes are on the crystal's structure and ground state.", "The ground state's band edges weren't searched for again with spin–orbit coupling, so its gap with that may be too wide. The ground state's two gaps alone don't show whether spin–orbit coupling has inverted the bands.", "Without a U, the gap in r²SCAN+rVV10 of a compound with moments on an open d shell can be several times too narrow.", "With spin–orbit coupling a gap in r²SCAN+rVV10 is usually too narrow, unless the bands are inverted, so it needn't be nearer the real one than the gap without.", "r²SCAN+rVV10 can choose the wrong magnetic order, or give one to a crystal that really has none."], "structure": {"cell": {"a": 7.146, "b": 12.432, "c": 7.848, "beta": 107.97}, "sites": [["Na", "4g", 0, 0.1663, 0], ["Mn", "2c", 0, 0, 0.5], ["Zr", "4h", 0, 0.3318, 0.5], ["Te", "4i", 0.2608, 0, 0.2775], ["Te", "8j", 0.2439, 0.1652, 0.7246]], "relaxed_in": "r²SCAN+rVV10", "starting_structure": "a calculated one from the Alexandria database"}, "values": {"filled_shells": {"Mn 3d": {"electrons_per_atom": 5.4, "centre_eV": -3.26, "lower_mark_eV": -4.0, "upper_mark_eV": -1.5}, "Zr 4d": {"electrons_per_atom": 2.7, "centre_eV": null, "lower_mark_eV": null, "upper_mark_eV": -1.3}, "Te 5s": {"electrons_per_atom": 1.8, "centre_eV": -10.9, "lower_mark_eV": -11.4, "upper_mark_eV": -9.3}, "Te 5p": {"electrons_per_atom": 4.7, "centre_eV": -2.47, "lower_mark_eV": -4.0, "upper_mark_eV": -0.9}}, "shares_within_0.3_eV_of_the_valence_band_top_percent": {"Te 5p": 77, "Mn 3d": 11, "Zr 4d": 9, "Te 5s": 1, "the rest": 2}, "shares_within_0.3_eV_of_the_conduction_band_bottom_percent": {"Zr 4d": 71, "Te 5p": 14, "Mn 3d": 5, "Te 5s": 1, "the rest": 10}, "shares_of_the_highest_filled_state_percent": {"Te 5p": 98, "the rest": 2}, "shares_of_the_lowest_empty_state_percent": {"Zr 4d": 73, "Te 5p": 9, "Mn 3d": 4, "Te 5s": 1, "the rest": 13}}, "ground_state": {"method": "r²SCAN+rVV10", "program": "our DFT code", "energy_above_hull_meV_per_atom": 26, "magnetic_order": "antiferromagnetic"}, "notes_on_the_results": {"notes": ["Part of Zr 4d lies far down, among the s bands, which pull its lower mark down to −7.5 eV, and can pull its centre too, which comes out at −2.83 eV, so neither is given as a value."]}, "run_times": {"this_property": ["Our DFT code, r²SCAN+rVV10 single point with density of states (22 atoms, 60 k-points, 280-point k-mesh for the density of states, spin-polarised): 27 min on 16 vCPUs (Intel Xeon)."]}}